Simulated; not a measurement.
{"formula": "K2Mn(SeO3)2", "space_group": "R-3m", "property": "magnetic ground state among collinear orders", "method": {"name": "r²SCAN+U (U = 1.7 eV on Mn)", "program": "dft", "known_error": "On oxides and halides with a U in our tests, it told rightly whether a magnet has a net moment or is an antiferromagnet in 158 of 184, missed measured ordered moments by 0.3 μB on average, and gave an order to 10 of 11 that really have none. Its competing phases and elements may have used one too. Put on one zero, their energies agreed within 0.13 meV per atom in nine of ten, but about one magnetic run in fifty ended in another state."}, "notes": ["The moments are spins alone, and a site's is that within a sphere whose radius is about 0.4 of its atom's shortest bond.", "In our tests on oxides of divalent Mn or Ni, the gap in r²SCAN with a U was mostly too narrow, by up to 1.8 eV.", "The nearest spins form triangles, whose three spins can't all be opposed. So a non-collinear order, which this search leaves out, may be lower."], "caution": "Some of these results are doubtful; see the notes after them.", "values": {"magnetic_order": "antiferromagnetic", "kind_of_order_is_decided_in_this_method": true, "net_moment_μB_per_formula_unit": 0.0, "site_moments_μB": {"Mn": [4.31, -4.31]}, "list_of_orders": [{"order": "the ground state's order (spins opposed in 2/3 of the Mn–Mn pairs at 5.62 Å and 2/3 at 7.01 Å)", "energy_meV_per_magnetic_atom": -5.1}, {"order": "spins opposed in 2/3 of the Mn–Mn pairs at 5.62 Å and 1/3 at 7.01 Å", "energy_meV_per_magnetic_atom": -5.0}, {"order": "spins opposed in none of the Mn–Mn pairs at 5.62 Å and all at 7.01 Å", "energy_meV_per_magnetic_atom": -0.1}, {"order": "parallel spins", "energy_meV_per_magnetic_atom": 0}]}, "structure": {"cell": {"a": 5.619, "c": 18.651}, "sites": [["K", "6c", 0, 0, 0.1951], ["Mn", "3a", 0, 0, 0], ["Se", "6c", 0, 0, 0.3721], ["O", "18h", 0.1588, 0.8412, 0.59]], "relaxed_in": "r²SCAN+U (U = 1.7 eV on Mn)", "starting_structure": "a measured one from the Crystallography Open Database"}, "measured": ["The measured magnetic order is antiferromagnetic, in a non-collinear Y pattern, at 0.08 K, by neutron diffraction, on a single crystal (Zhu et al., arXiv:2602.11983, 2026).", "A real order can be non-collinear, or repeat over a longer distance than any of the few arrangements that are calculated."], "ground_state": {"method": "r²SCAN+U", "program": "dft", "energy_above_hull_meV_per_atom": 0}, "notes_on_the_results": {"notes": ["By their coarse meshes of k-points, the list's energies can be several meV off.", "Spins are opposed in 2/3 of the Mn–Mn pairs at 5.62 Å and in 2/3 at 7.01 Å. The spins form alternating (012) layers, 4.3 Å apart.", "This is the lowest state found from four collinear starts. The list's distances and energies, per Mn, are from rougher runs with fewer k-points, on the structure relaxed from parallel spins. With the full k-points, and relaxed only where that promised a gain, this state lies 5.0 meV per Mn below parallel spins. Relaxing this order promised next to no gain, so its structure is the one to which the parallel start relaxed."]}}